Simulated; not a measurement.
{"formula": "CuBSe2", "space_group": "C2/m", "property": "Bader charges", "method": {"name": "r²SCAN, with Bader's analysis of the density", "program": "our DFT code", "known_error": "In our tests on over 100 crystals, our DFT code's and VASP's mean charges of an element differed by 0.01 e in the median, and by about 0.3 e at most, in perchlorates, where our DFT code's match a calculation with all the electrons."}, "notes": ["A Bader charge is not an oxidation state: in a salt it's usually smaller, and in an alloy it also counts how the atoms share the space.", "Our own script averages the atoms' charges, and gives any maximum of the density on a bond between two like atoms of a non-metal or metalloid to those atoms.", "Electrons between the atoms, as in an electride, count as an atom's unless the density has a maximum there.", "The remaining notes are on the crystal's structure and ground state.", "r²SCAN puts Cu's and Ag's filled d levels too high, so such a compound's gap is typically 0.6 to 1.1 eV too narrow, and can close."], "values": {"mean_charges_e": {"Cu": 0.52, "B": 0.64, "Se": -0.58}, "mean_basin_volumes_Å3": {"Cu": 13.5, "B": 7.1, "Se": 26.8}}, "structure": {"cell": {"a": 10.091, "b": 7.264, "c": 4.068, "beta": 95.25}, "sites": [["Cu", "4e", 0.25, 0.25, 0], ["B", "4i", 0.0398, 0, 0.3288], ["Se", "4g", 0, 0.2218, 0], ["Se", "4i", 0.2452, 0, 0.3774]], "relaxed_in": "r²SCAN", "starting_structure": "a calculated one from the Alexandria database"}, "ground_state": {"method": "r²SCAN", "program": "our DFT code", "energy_above_hull_meV_per_atom": 99, "magnetic_order": "none"}, "notes_on_the_results": {"notes": ["The remaining notes are on the crystal's structure and ground state.", "Another structure of this formula, one from the Materials Project in space group I-42d, lies 57 meV per atom below the crystal."]}, "run_times": {"this_property": ["Our DFT code, r²SCAN single point with Bader charges (8 atoms, 588 k-points): 17 s on 16 vCPUs (AMD EPYC)."]}}